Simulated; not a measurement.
{"formula": "TiC", "space_group": "Fm-3m", "property": "band gap", "method": {"name": "HSE06, without phonons or spin–orbit coupling", "program": "dft", "known_error": "In our tests HSE06 closed several narrow gaps, of up to 0.3 eV, and an optical one of 0.75 eV. A zero can also be false where the real crystal has a lower symmetry."}, "structure": {"cell": {"a": 4.328}, "sites": [["Ti", "4a", 0, 0, 0], ["C", "4b", 0.5, 0.5, 0.5]], "relaxed_in": "r²SCAN", "starting_structure": "a measured one from the Crystallography Open Database"}, "values": {"band_gap_eV": 0.0}, "ground_state": {"method": "r²SCAN", "program": "dft", "energy_above_hull_meV_per_atom": 0, "band_gap_eV": 0.0, "magnetic_order": "none"}, "run_times": {"this_property": ["HSE06 single point with band energies (2 atoms, 9×9×9 k-mesh, bands at 4 k-points): 7 s on 16 vCPUs (AMD EPYC)."]}}